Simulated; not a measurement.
{"formula": "SrZnPF", "space_group": "P4/nmm", "property": "point defect", "of": {"defect": "Zn vacancy"}, "method": {"name": "HSE06 supercell at one k-point, with the atoms held where r²SCAN left them after a search in PBEsol, and corrected for its size", "program": "VASP 6.6.1, with our DFT code for the band gap and the permittivities, and pydefect 0.10.1 for the correction"}, "notes": ["Charges from +2 to −2 were calculated, in a supercell of 64 atoms whose images lie 11.4 Å apart. There, at one mean-value k-point, away from Γ, VASP relaxed 20 defect structures with PBEsol, and then, with r²SCAN, the best at each charge that the defect held. A relaxation stops, often at its first step in the second functional, once it is predicted to gain under 4 meV more in the first or 8 meV in the second, and that gain is counted. One that runs out of steps may have up to 50 meV left. The size correction (after Kumagai and Oba) uses a static permittivity of 12.1 to 16.5 by axis.", "The remaining notes are on the crystal's structure and ground state.", "The gap in r²SCAN is typically 20 to 30% too narrow, by our tests."], "caution": "Some of these results are doubtful; see the notes after them.", "values": {"host_band_gap_eV": 1.71, "stable_charges": [2, 0, -2], "transition_levels": [{"charges": "+2/0", "above_valence_band_eV": 0.04, "below_conduction_band_eV": 1.67}, {"charges": "0/-2", "above_valence_band_eV": 0.3, "below_conduction_band_eV": 1.41}]}, "structure": {"origin_choice": 2, "cell": {"a": 4.013, "c": 9.014}, "sites": [["Sr", "2c", 0.25, 0.25, 0.3412], ["Zn", "2a", 0.75, 0.25, 0], ["P", "2c", 0.25, 0.25, 0.8392], ["F", "2b", 0.75, 0.25, 0.5]], "relaxed_in": "r²SCAN", "starting_structure": "a measured one from the Crystallography Open Database"}, "ground_state": {"method": "r²SCAN", "program": "our DFT code", "energy_above_hull_meV_per_atom": 0, "magnetic_order": "none"}, "notes_on_the_results": {"notes": ["VASP then ran HSE06 on four of the defect's structures and on the perfect cell, with the atoms held. Those are the states that were stable in r²SCAN or might become so, and the hybrid hasn't tested any other charge. The valence-band top is the perfect cell's highest level, moved by r²SCAN's step from its k-point to the true top, and the gap of 1.7 eV is HSE06's by our DFT code.", "As the Fermi level rises through the gap, the defect's charge goes from +2 to 0, then −2. (+2/0) lies 0.04 eV above the valence-band top and 1.67 eV below the conduction-band bottom. It takes more than one electron at once (negative U), and there the charge +1 lies 0.98 eV higher. (0/−2) lies 0.30 eV above the valence-band top and 1.41 eV below the conduction-band bottom. It takes more than one electron at once (negative U), and there the charge −1 lies 0.10 eV higher by a hydrogen-like estimate.", "Counting from the valence-band top, the study from r²SCAN's energies, in the same gap, has (+2/0) at 0.01 eV; (0/−2) at 0.26 eV.", "At a charge of −2, its 4 nearest P (at first 2.48 Å away) move about 0.1 Å outwards, and its 4 nearest Zn (at first 2.84 Å away) move about 0.2 Å inwards. At a charge of 0, its 4 nearest P (at first 2.48 Å away) move by up to 0.2 Å outwards and 0.8 Å inwards, and its 4 nearest Zn (at first 2.84 Å away) move by up to 0.5 Å outwards and 0.3 Å inwards, and two P have formed a bond of 2.33 Å. At a charge of +2, one P atom nearby moves 2.0 Å, into the empty site, and then has 2 P at 2.27 Å and 2 Zn at 2.69 to 2.72 Å.", "At a charge of 0 or above, the vacancy's holes can bond the anions around it in many ways. So further starting structures brought those anions together, or moved one towards the empty site. The most promising new structures, if any, were also relaxed in r²SCAN, and count where it finds them clearly lower. A still lower one isn't ruled out. That near the valence-band top, and at so high a charge, (+2/0) may not lie in the gap at all, given the error of the correction for the cell's size.", "At a charge of +2 it has in effect become P on Zn's site beside a vacancy of P. No barrier to that change was calculated, so a plain vacancy may persist, with other levels. Only the nearest neighbours are listed, so longer bonds may be left out."], "on_the_method": {"known_error": "This sort of defect wasn't checked systematically, but donors' levels deeper than 0.1 eV were 0.3 eV from measured ones on average, and anion vacancies' 0.5 eV."}}, "run_times": {"this_property": ["Our DFT code, r²SCAN single point (8 atoms, 64 k-points): 5 s on 4 vCPUs (AMD EPYC).", "Our DFT code, HSE06 single point (8 atoms, 147 k-points): 21 s on 16 vCPUs (AMD EPYC).", "Our DFT code, r²SCAN single point with band energies (8 atoms, 128 k-points, bands at 4 k-points): 7 s on 4 vCPUs (AMD EPYC).", "Our DFT code, r²SCAN DFPT Γ-point phonons, permittivity and Born charges with their ground state (8 atoms, 144 k-points, 1,152-point k-mesh for the density and further k-points of its own for the field's response): 47 s on 16 vCPUs (AMD EPYC).", "pydefect, finite-size charge corrections, 21 runs: 2 to 4 s each on 4 vCPUs, summing to 56 s.", "Its runs, timed or not, include those on the perfect crystal, and the semilocal search for the defect's structures."]}}